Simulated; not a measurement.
{"formula": "CaCuF5", "space_group": "C2/c", "property": "band gap", "method": {"name": "HSE06, without phonons or spin–orbit coupling", "program": "dft", "known_error": "In our tests on 44 magnetic insulators of 3d metals, HSE06 missed the measured gap, mostly an edge of absorption, by 0.7 eV on average, and was usually too wide."}, "notes": ["Whether the gap is direct is judged in the zone of the magnetic cell, which is twice as large as the crystal's primitive cell and folds its bands.", "Excitations within a partly filled d shell can absorb light far below this gap.", "The remaining notes are on the crystal's structure and ground state.", "r²SCAN can choose the wrong magnetic order, or give one to a crystal that really has none."], "structure": {"cell": {"a": 8.902, "b": 6.374, "c": 7.491, "beta": 114.98}, "sites": [["Ca", "4e", 0, 0.454, 0.25], ["Cu", "4a", 0, 0, 0], ["F", "4e", 0, 0.0663, 0.25], ["F", "8f", 0.0132, 0.293, 0.9747], ["F", "8f", 0.2278, 0.0221, 0.6173]], "relaxed_in": "r²SCAN", "starting_structure": "a calculated one from the Alexandria database"}, "values": {"band_gap_eV": 3.58, "gap_type": "direct", "least_direct_gap_eV": 3.58}, "ground_state": {"method": "r²SCAN", "program": "dft", "energy_above_hull_meV_per_atom": 9, "band_gap_eV": 1.42, "magnetic_order": "antiferromagnetic"}, "notes_on_the_results": {"notes": ["The remaining notes are on the crystal's structure and ground state.", "The crystal's relaxation began in space group P-1 with 14 atoms in the primitive cell, and ended within 0.03 Å of the higher symmetry of space group C2/c."]}, "run_times": {"this_property": ["HSE06 single point with band energies (28 atoms, 24 k-points, bands at 9 k-points, spin-polarised): 1.8 min on 16 vCPUs (AMD EPYC)."]}}